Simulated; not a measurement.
{"formula": "Ge3SeS2", "space_group": "P2_1/m", "property": "Seebeck coefficient against doping and temperature", "of": {"carriers": "electrons"}, "method": {"name": "Boltzmann equation at a constant relaxation time, on r²SCAN's bands with spin–orbit coupling and without rVV10", "program": "The DFT code and BoltzTraP2 26.3.1", "known_error": "In our tests on 18 doped crystals with gaps under 1 eV in r²SCAN, it missed 76 measured coefficients by 24 μV/K in the median, and nine in ten by under 100. Our checks add no k-points between the lines that a note describes, so a value can occasionally be off by several times what they show, above all where many bands cross near an edge, as in a supercell."}, "notes": ["The undoped values hang on the gap, and the coefficient above all on the assumption that electrons and holes have the same relaxation time. At 300 K they hold only for a perfect crystal, since a real one's defects can outnumber so few carriers.", "Each mass is that of one parabolic band with as many electrons and the same conductivity or Seebeck coefficient. Those are of the electrons alone, and count the undoped crystal's own among them.", "The values without an axis are for grains of all orientations side by side. In so low a symmetry the axes are the conductivity's principal ones, which are found anew at each doping and temperature.", "While one sign of carrier conducts, the coefficient depends on how the relaxation time changes with energy, and not on its length. The second set of values has scattering in proportion to the density of states, which in doped crystals missed measurements by more, nearly always falling short, and sometimes had the wrong sign.", "Doping only moves the Fermi level in the static crystal's bands, which is crude at 10²¹ per cm³. Phonon drag and polarons are left out, and whether the crystal can be so doped or so heated isn't calculated."], "caution": "Some of these results are doubtful; see the notes after them.", "structure": {"cell": {"a": 5.785, "b": 3.664, "c": 12.435, "beta": 98.87}, "sites": [["Ge", "2e", 0.1215, 0.25, 0.1519], ["Ge", "2e", 0.255, 0.25, 0.4931], ["Ge", "2e", 0.3393, 0.25, 0.8312], ["Se", "2e", 0.5227, 0.25, 0.2841], ["S", "2e", 0.7333, 0.25, 0.9491], ["S", "2e", 0.9478, 0.25, 0.6117]], "relaxed_in": "r²SCAN+rVV10", "starting_structure": "a calculated one from the Alexandria database"}, "values": {"net_doping_per_cm3": [1e+18, 1e+19, 1e+20, 1e+21], "seebeck_coefficient_microvolt_per_K": {"300 K": [-385, -200, -77, -63], "600 K": [-507, -323, -172, -106], "900 K": [-309, -410, -257, -140]}, "seebeck_coefficient_with_scattering_by_density_of_states_microvolt_per_K": {"300 K": [-320, -136, -16, -16], "600 K": [-414, -224, -60, -11], "900 K": [-295, -285, -116, -25]}, "seebeck_coefficient_by_axis_microvolt_per_K": {"best conducting": {"300 K": [-380, -194, -86, -65], "600 K": [-500, -317, -168, -108], "900 K": [-306, -408, -256, -139]}, "second": {"300 K": [-392, -207, -71, -50], "600 K": [-513, -327, -170, -89], "900 K": [-317, -402, -242, -123]}, "third": {"300 K": [-379, -193, -64, -88], "600 K": [-510, -333, -203, -143], "900 K": [-296, -452, -312, -180]}}, "conductivity_over_relaxation_time_1e18_per_ohm_m_s": {"300 K": [0.12, 1.2, 9.0, 57], "600 K": [0.098, 0.94, 7.8, 54], "900 K": [0.23, 0.77, 6.7, 51]}, "conductivity_over_relaxation_time_by_axis_1e18_per_ohm_m_s": {"best conducting": {"300 K": [0.18, 1.7, 13, 78], "600 K": [0.13, 1.3, 11, 74], "900 K": [0.31, 1.0, 8.9, 69]}, "second": {"300 K": [0.15, 1.5, 12, 67], "600 K": [0.13, 1.3, 10, 64], "900 K": [0.3, 1.0, 8.8, 59]}, "third": {"300 K": [0.038, 0.36, 2.3, 25], "600 K": [0.029, 0.28, 2.3, 25], "900 K": [0.084, 0.26, 2.4, 25]}}, "undoped_seebeck_coefficient_microvolt_per_K": {"300 K": -604, "600 K": -312, "900 K": -220}, "undoped_seebeck_coefficient_with_scattering_by_density_of_states_microvolt_per_K": {"300 K": -924, "600 K": -440, "900 K": -253}, "undoped_seebeck_coefficient_by_axis_microvolt_per_K": {"best conducting": {"300 K": -528, "600 K": -283, "900 K": -215}, "second": {"300 K": -770, "600 K": -374, "900 K": -232}, "third": {"300 K": -395, "600 K": -203, "900 K": -195}}, "undoped_conductivity_over_relaxation_time_1e18_per_ohm_m_s": {"300 K": 1.6e-05, "600 K": 0.016, "900 K": 0.2}, "undoped_conductivity_over_relaxation_time_by_axis_1e18_per_ohm_m_s": {"best conducting": {"300 K": 2.4e-05, "600 K": 0.022, "900 K": 0.28}, "second": {"300 K": 1.9e-05, "600 K": 0.02, "900 K": 0.26}, "third": {"300 K": 5.9e-06, "600 K": 0.0054, "900 K": 0.076}}, "undoped_carriers_of_each_sign_per_cm3": {"300 K": 100000000000000.0, "600 K": 1.2e+17, "900 K": 1.9e+18}, "fermi_level_above_the_conduction_band_bottom_eV": {"300 K": [-0.05, 0.02, 0.14, 0.34], "600 K": [-0.17, -0.04, 0.11, 0.32], "900 K": [-0.26, -0.15, 0.04, 0.29]}, "conductivity_mass_in_electron_masses": {"300 K": [0.23, 0.24, 0.31, 0.5], "600 K": [0.29, 0.3, 0.36, 0.52], "900 K": [0.38, 0.38, 0.42, 0.55]}, "seebeck_mass_in_electron_masses": {"300 K": [0.43, 0.44, 0.58, 2.1], "600 K": [0.59, 0.61, 0.81, 1.9], "900 K": [0.93, 0.94, 1.1, 1.8]}, "highest_power_factor_over_relaxation_time_1e10_W_per_m_K2_s": {"300 K": 22, "600 K": 61, "900 K": 100}, "doping_at_that_power_factor_per_cm3": {"300 K": 9e+20, "600 K": 1e+21, "900 K": 1e+21}, "seebeck_coefficient_at_that_power_factor_microvolt_per_K": {"300 K": -66, "600 K": -106, "900 K": -140}, "with_a_coefficient_of_at_least_100_microvolt_per_K": {"highest_power_factor_over_relaxation_time_1e10_W_per_m_K2_s": {"300 K": 5.5}, "doping_at_that_power_factor_per_cm3": {"300 K": 5e+19}, "seebeck_coefficient_at_that_power_factor_microvolt_per_K": {"300 K": -105}}, "gap_of_these_bands_eV": 0.61}, "ground_state": {"method": "r²SCAN+rVV10", "program": "dft", "energy_above_hull_meV_per_atom": 64, "magnetic_order": "none"}, "notes_on_the_results": {"notes": ["The undoped crystal's own electrons and holes change the coefficient by 10 μV/K or more up to 10¹⁹ per cm³ at 900 K, and the second set's often at heavier doping and lower temperature too. Those values hang on the gap, and on giving electrons and holes the same relaxation time. r²SCAN usually makes a gap too narrow. HSE06 gives these bands a gap of 0.88 eV.", "The bands have a gap of 0.61 eV, against a gap of 0.62 eV without spin–orbit coupling.", "The sums count the calculated bands' states within 1.2 eV of the band edges, with BoltzTraP2's limit on the Fermi function's argument (fd._FD_XMAX) set to 60. For the second set, our script finds the mean squared velocity at each energy in bins of 0.005 meV, on up to eight randomly shifted k-meshes.", "BoltzTraP2 interpolated the bands from 4,375 k-points that symmetry leaves distinct, and misses further points near the edges by about 1 meV. The crystal's lattice planes lie up to 12.3 Å apart, so each k-point near a band edge was put on a line of 16 across the zone, at right angles to those planes. As a check, the sums were repeated with lines of half as many, and with a Fourier series that is smoother from one line to the next, each time with other random shifts. That changes the given tables of Seebeck coefficients and conductivities by 1% or less, with a coefficient's size taken as at least 86 μV/K and at most 500.", "The highest power factor is sought among the dopings of 10¹⁷ to 10²¹ per cm³ that give the coefficient the carriers' own sign, and leave the Fermi level within 0.5 eV of the gap. At 600 and 900 K it is still rising at one of those limits. At 300 K its coefficient is under 100 μV/K in size, so the carriers' own conduction of heat would leave a poor thermoelectric.", "The remaining notes are on the crystal's structure and ground state.", "At its size, the gap in r²SCAN+rVV10 is typically 20 to 40% too narrow, by our tests, and can be under half the real one."]}, "run_times": {"this_property": ["r²SCAN single point, 2 runs (12 atoms): 9 s (40 k-points) and 20 s (144 k-points) on 4 vCPUs (AMD EPYC).", "r²SCAN single point with band energies (12 atoms, 100 k-points, bands at 148 k-points): 15 s on 16 vCPUs (AMD EPYC).", "r²SCAN single point with band energies, 2 runs (12 atoms, 100 k-points): 17 s (bands at 22 k-points) and 17 s (bands at 30 k-points) on 4 vCPUs (AMD EPYC).", "r²SCAN+SOC single point with band energies, 5 runs (12 atoms, 70 k-points): from 23 s (bands at 46 k-points) to 68 s (bands at 218 k-points) on 16 vCPUs (AMD EPYC), summing to 3.4 min.", "r²SCAN+SOC single point with band energies, 16 runs (12 atoms, 70 k-points): from 67 s to 6.3 min (both of those: bands at 239 k-points) on 16 vCPUs (Intel Xeon), summing to 31 min.", "BoltzTraP2, band interpolation and Boltzmann transport, 2 runs (12 atoms, 8 bands, 4,375 irreducible k-points): 3.6 to 4.1 min each on 16 vCPUs.", "BoltzTraP2, band interpolation and Boltzmann transport (12 atoms, 8 bands, 2,195 irreducible k-points): 81 s on 4 vCPUs (Intel Xeon).", "Together these used 11 vCPU-hours."]}}